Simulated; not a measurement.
{"formula": "SrPtAs", "space_group": "P6_3/mmc", "property": "shifts of the vibrations at Γ with pressure", "method": {"name": "harmonic modes at Γ, from force constants by perturbation theory in r²SCAN, in cells with 2% less and more volume, with the shape and atoms relaxed", "program": "The DFT code, with our own scripts for the modes and their slopes", "known_error": "In our only test on a metal, Sb, the slope was nearly twice the measured one, while in 14 insulators without moments, half of 62 measured slopes, all under 10 cm⁻¹ per GPa, were met within 0.4."}, "notes": ["A Grüneisen parameter is −d ln ν/d ln V, and a slope is that times the frequency over the bulk modulus, both at zero pressure and 0 K.", "In our tests, two codes' Grüneisen parameters differed by up to 0.15 for lines above 170 cm⁻¹, and mostly by up to 0.4 for those from 90 to 150, and none under 90 was compared. For a line near 90 cm⁻¹ that pressure softens fast, they were −5.9 and −4.4.", "In our tests on 20 non-magnetic metals in r²SCAN, 1.5 times the k-points along each axis changed the highest line's Grüneisen parameter by 3% or less in 18, and by 10 and 14% in the other two.", "The k-points can move a metal's low modes far: in our tests a denser mesh raised one by half in one metal, and made a large imaginary one real in another.", "The values leave out spin–orbit coupling.", "The remaining notes are on the crystal's structure and ground state.", "A real form can lie above another if it is made at high pressure or temperature. DFT can also misrank two forms, as r²SCAN puts rutile above anatase, and hcp Co above bcc."], "caution": "Some of these results are doubtful; see the notes after them.", "values": {"highest_mode_slope_cm-1_per_GPa": 4.6, "highest_mode_gruneisen_parameter": 1.64, "least_gruneisen_parameter_of_modes_from_50_cm-1": 0.7, "modes": [{"frequency_cm-1": 52, "symmetry": "E2g", "allowed_in": "Raman", "gruneisen_parameter": 2.5, "slope_cm-1_per_GPa": 1.8, "kinetic_energy_and_motion": "Pt 76%, As 24%"}, {"frequency_cm-1": 68, "symmetry": "B1g", "allowed_in": "neither Raman nor infrared", "gruneisen_parameter": 0.8, "slope_cm-1_per_GPa": 0.8, "kinetic_energy_and_motion": "Pt 93%"}, {"frequency_cm-1": 77, "symmetry": "A2u", "allowed_in": "infrared", "gruneisen_parameter": 0.7, "slope_cm-1_per_GPa": 0.7, "kinetic_energy_and_motion": "As 49%, Pt 41%"}, {"frequency_cm-1": 88, "symmetry": "E2u", "allowed_in": "neither Raman nor infrared", "gruneisen_parameter": 2.5, "slope_cm-1_per_GPa": 2.9, "kinetic_energy_and_motion": "Sr 100%"}, {"frequency_cm-1": 101, "symmetry": "E1u", "allowed_in": "infrared", "gruneisen_parameter": 2.5, "slope_cm-1_per_GPa": 3.4, "kinetic_energy_and_motion": "Sr 75%, Pt 22%"}, {"frequency_cm-1": 104, "symmetry": "B1g", "allowed_in": "neither Raman nor infrared", "gruneisen_parameter": 1.1, "slope_cm-1_per_GPa": 1.5, "kinetic_energy_and_motion": "As 93%"}, {"frequency_cm-1": 115, "symmetry": "B2u", "allowed_in": "neither Raman nor infrared", "gruneisen_parameter": 2.9, "slope_cm-1_per_GPa": 4.5, "kinetic_energy_and_motion": "Sr 100%"}, {"frequency_cm-1": 140, "symmetry": "A2u", "allowed_in": "infrared", "gruneisen_parameter": 2.3, "slope_cm-1_per_GPa": 4.2, "kinetic_energy_and_motion": "Sr 66%, As 30%"}, {"frequency_cm-1": 208, "symmetry": "E2g", "allowed_in": "Raman", "gruneisen_parameter": 1.62, "slope_cm-1_per_GPa": 4.5, "kinetic_energy_and_motion": "As 76%, Pt 24%; stretches Pt–As"}, {"frequency_cm-1": 209, "symmetry": "E1u", "allowed_in": "infrared", "gruneisen_parameter": 1.64, "slope_cm-1_per_GPa": 4.6, "kinetic_energy_and_motion": "As 76%, Pt 23%; stretches Pt–As"}], "bulk_modulus_GPa": 75, "percent_change_of_axes_for_1_percent_of_volume": {"a": 0.2, "c": 0.61}}, "structure": {"cell": {"a": 4.264, "c": 9.022}, "sites": [["Sr", "2a", 0, 0, 0], ["Pt", "2c", "1/3", "2/3", 0.25], ["As", "2d", "1/3", "2/3", 0.75]], "relaxed_in": "r²SCAN", "starting_structure": "a calculated one from the Materials Project"}, "ground_state": {"method": "r²SCAN", "program": "dft", "energy_above_hull_meV_per_atom": 15, "magnetic_order": "none"}, "notes_on_the_results": {"notes": ["If it's really a metal, free electrons largely hide the infrared lines.", "A separate calculation of its harmonic spectrum, by frozen waves, found no imaginary mode at its own wavevectors.", "The remaining notes are on the crystal's structure and ground state.", "The crystal lies 15 meV per atom above another structure of this formula, one from Alexandria in space group I4_1md."]}, "run_times": {"this_property": ["r²SCAN relaxation in a fixed cell, 5 runs (6 atoms, 864 k-points, 1 step): 6 to 17 s each on 16 vCPUs (Intel Xeon), summing to 47 s.", "r²SCAN DFPT Γ-point phonons with their ground state, 3 runs (6 atoms, 864 k-points): 5.6 to 9.1 min each on 16 vCPUs (Intel Xeon), summing to 20 min.", "Together these used 5.7 vCPU-hours."]}}